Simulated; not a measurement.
{"material": "amorphous SiO₂/largely crystalline HfO₂ with an oxide layer of 50% Ge and 50% Tl", "family": "dipole layers between amorphous silica and largely crystalline hafnia", "design": {"dopant": "Tl", "codopant": "Ge", "share": 50}, "added_cations_1e14_per_cm2": {"Ge": 3.63, "Tl": 3.63}, "method": "Learned potentials made this structure. NEP89 quenched the two films, and PET-MAD relaxed them, and then, with every mass set to 25 u, melted the middle of the stack at 5000 K, held it at 3200 K for 4.5 ps, cooled it to 1400 K in 9 ps and then to 100 K, and relaxed it. r²SCAN at 500 eV (PAW, Γ point, dipole correction) then relaxed it for up to 12 steps, towards 0.12 eV/Å. Atoms tagged 0 stayed where the potentials put them, and those tagged 2 moved as one body. The undoped stacks' and crystalline oxides' values were calculated beforehand in the DFT code, with the same PAW files. A threshold shift is the vacuum step of a blank, which is the same stack with a layer of HfO₂, less this stack's.", "check_against_measurements": "This method missed its check: for six elements, differences between mean shifts were 0.32 V off, where 0.25 was allowed and predicting no change gives 0.44. That supports a large change's direction, and not its size. The other quantities are unchecked. No measured shift was compared for Ge. No measured shift was compared for Tl.", "limits": "There is no silicon channel, gate metal or fixed charge, and the layer was put at the interface by hand. The potentials have no explicit long-range electrostatics. PET-MAD's energies favour large dipoles more than r²SCAN's do, so it probably exaggerates differences between layers. The slab's free faces can set its gap. The melt's height is fixed by an assumed volume for each oxide, which the added thickness mostly repeats.", "note": "This is one small glass. Its step scatters from glass to glass by 0.6 to 1.2 V, depending on the layer, so only the mean of many is a prediction. A state's shares are as the DFT code divides it among the atoms, and another division would give other shares.", "zero_of_the_shifts": "The blank only adds HfO₂ to HfO₂, which should shift nothing, yet its vacuum step lies 0.26 ± 0.05 V from that of the stack with no layer, for an unknown cause. So the zero of these shifts is unsure by about that much, and those from the blank were mostly more negative than the measured ones.", "threshold_shift_of_all_cells_V": {"mean": -0.809, "standard_error": 0.084, "cells": 128, "mean_from_the_stack_with_no_layer": -0.544}, "r2SCAN": {"vacuum_step_hafnia_less_silica_eV": -0.554, "slab_gap_eV": 3.849, "highest_filled_state_shares": {"O": 0.64, "Si": 0.02, "Hf": 0.02, "Tl": 0.32, "Ge": 0.0}, "lowest_empty_state_shares": {"O": 0.42, "Si": 0.0, "Hf": 0.49, "Tl": 0.02, "Ge": 0.08}, "threshold_shift_V": -1.342, "largest_force_left_eV_per_angstrom": 0.07, "dopants": {"Ge": {"effective_coordination_number": 4.38, "oxygen_bond_angstrom": 1.794, "share_of_its_oxygens_on_Si": 0.24, "share_of_its_oxygens_on_Hf": 0.71}, "Tl": {"effective_coordination_number": 4.55, "oxygen_bond_angstrom": 2.738, "share_of_its_oxygens_on_Si": 0.45, "share_of_its_oxygens_on_Hf": 0.6}}, "Si_O_Si_bridges": 44, "oxygens_on_one_Si": 8, "O_O_bonds": 0}, "structure_from_the_learned_potentials": {"cell_angstrom": [10.5, 10.5, 29.0], "elements": "O O O O Si Si O Si Si Si Si O O Si O O O O Si O O O Si O O O Si Si O Si Si Si Si O O O O Si O O O Si O Si O O O O Si O O O O O O Si Si O Si O O O O O Si O O O O Si O O Hf O O O O O O O O O O O O O O Hf O Hf O Hf O O Hf O O O O O Hf Hf O Hf O O O O O Hf O Hf Hf Hf O Hf O Hf O Hf O O O O O O Hf Hf Hf O Hf O O O Hf Hf Hf O O O O Hf Hf O Tl Tl O O Ge O O O O Tl O O O Ge O Tl Ge Ge", "tags": "111001101011111101001001001001000101011101111011100000110100111010100101112111121122211222112212121121212222222112221212121211122212112121121112111111111111111111", "positions_angstrom": [[1.45, 4.506, 11.215], [9.215, 7.306, 11.142], [2.965, 6.844, 13.234], [1.158, 9.436, 7.22], [10.282, 9.322, 8.026], [6.742, 5.501, 13.516], [10.428, 0.246, 14.039], [3.871, 9.848, 6.534], [3.794, 7.451, 11.95], [7.702, 5.45, 6.486], [3.861, 0.178, 9.446], [4.232, 6.386, 10.818], [0.952, 6.829, 10.042], [7.686, 7.393, 11.602], [4.985, 8.405, 12.478], [9.622, 4.031, 12.312], [6.388, 6.367, 6.286], [2.37, 0.016, 12.893], [8.786, 3.986, 8.879], [4.925, 8.612, 6.364], [10.242, 4.586, 9.213], [4.45, 1.598, 8.856], [5.206, 7.167, 7.047], [10.362, 9.253, 9.597], [5.641, 7.363, 8.612], [8.546, 9.056, 5.446], [4.064, 6.328, 14.362], [4.771, 2.083, 7.342], [7.656, 3.997, 5.751], [1.104, 5.233, 9.784], [1.164, 9.407, 5.608], [3.706, 4.853, 7.942], [9.131, 0.048, 5.849], [4.982, 4.875, 9.014], [3.899, 6.18, 7.007], [8.114, 3.405, 10.23], [9.299, 10.493, 7.479], [8.194, 3.439, 11.856], [5.929, 0.212, 12.947], [5.211, 5.952, 13.276], [9.624, 7.906, 7.566], [2.066, 9.762, 11.513], [2.931, 8.482, 11.078], [0.711, 3.793, 12.518], [5.051, 10.168, 10.447], [0.422, 7.996, 5.2], [2.029, 1.69, 14.837], [6.829, 6.4, 10.631], [5.472, 6.25, 9.779], [3.931, 3.467, 7.11], [6.352, 2.299, 7.21], [4.395, 0.877, 6.299], [0.125, 0.099, 5.142], [2.744, 9.601, 5.349], [7.63, 6.825, 13.134], [1.234, 0.999, 13.587], [9.46, 7.758, 5.93], [0.663, 8.964, 11.822], [7.792, 2.586, 6.556], [8.871, 6.288, 5.71], [7.031, 4.424, 12.348], [7.846, 2.034, 12.586], [7.226, 8.937, 11.414], [8.246, 1.367, 5.567], [5.8, 9.622, 11.793], [8.867, 2.793, 7.768], [1.032, 2.201, 12.468], [2.251, 5.004, 8.641], [7.91, 5.144, 8.091], [0.043, 8.031, 10.647], [3.472, 9.816, 8.122], [2.469, 0.318, 10.307], [1.825, 2.439, 18.63], [4.415, 7.509, 15.354], [1.452, 9.512, 23.855], [5.529, 6.028, 19.49], [0.379, 5.58, 19.285], [8.788, 8.176, 18.17], [5.705, 3.752, 17.71], [6.694, 6.014, 23.857], [3.172, 9.56, 20.163], [5.746, 9.338, 19.804], [1.766, 7.762, 22.038], [9.509, 9.517, 23.805], [9.506, 6.021, 23.812], [3.616, 2.575, 16.315], [2.898, 4.319, 18.431], [5.547, 0.764, 23.426], [4.296, 4.271, 21.845], [8.138, 6.017, 22.336], [5.682, 2.578, 19.992], [4.535, 7.73, 19.752], [4.296, 0.764, 21.84], [7.022, 4.266, 22.042], [5.399, 3.46, 15.699], [7.021, 0.765, 22.041], [2.983, 6.26, 19.981], [4.252, 6.024, 23.803], [8.546, 6.038, 20.228], [1.771, 5.785, 16.662], [5.55, 4.266, 23.429], [4.596, 0.739, 19.715], [7.02, 7.766, 22.044], [4.57, 4.264, 19.605], [1.769, 0.764, 22.038], [9.548, 0.766, 21.851], [9.508, 2.515, 23.806], [6.695, 9.516, 23.858], [1.767, 4.268, 22.032], [2.884, 9.513, 22.322], [4.253, 9.517, 23.795], [9.804, 0.706, 19.781], [1.9, 9.549, 18.484], [0.304, 0.764, 23.432], [9.548, 4.268, 21.852], [5.546, 7.765, 23.43], [0.732, 0.732, 18.334], [0.304, 4.265, 23.433], [8.378, 9.625, 20.262], [0.302, 7.763, 23.436], [0.389, 9.442, 19.968], [1.45, 6.01, 23.856], [8.492, 0.788, 18.195], [1.451, 2.518, 23.849], [6.73, 1.913, 15.378], [3.885, 4.929, 15.17], [7.13, 2.418, 18.55], [2.887, 6.016, 22.324], [8.136, 9.516, 22.334], [4.254, 2.516, 23.794], [9.461, 4.242, 19.74], [6.695, 2.515, 23.853], [6.363, 8.682, 16.945], [3.201, 2.43, 20.198], [8.139, 2.515, 22.332], [9.902, 7.636, 19.667], [2.886, 2.517, 22.32], [5.976, 0.751, 18.217], [8.32, 2.439, 20.244], [9.549, 7.762, 21.852], [0.339, 2.659, 19.918], [2.046, 4.028, 15.728], [7.323, 9.61, 18.48], [4.296, 7.764, 21.842], [4.06, 3.26, 11.484], [7.391, 6.135, 17.301], [5.091, 2.812, 13.674], [8.471, 3.855, 18.085], [6.449, 1.707, 13.643], [1.204, 4.355, 13.939], [3.228, 0.829, 18.14], [0.893, 3.157, 17.032], [6.791, 4.856, 14.979], [9.437, 1.803, 15.802], [1.965, 9.901, 16.416], [4.475, 10.384, 15.671], [1.196, 7.661, 18.433], [1.892, 5.948, 18.428], [3.788, 8.373, 17.909], [0.296, 8.478, 14.931], [4.718, 8.824, 16.449], [3.036, 0.811, 16.123]]}, "structure_after_r2SCAN": {"cell_angstrom": [10.5, 10.5, 29.0], "elements": "O O O O Si Si O Si Si Si Si O O Si O O O O Si O O O Si O O O Si Si O Si Si Si Si O O O O Si O O O Si O Si O O O O Si O O O O O O Si Si O Si O O O O O Si O O O O Si O O Hf O O O O O O O O O O O O O O Hf O Hf O Hf O O Hf O O O O O Hf Hf O Hf O O O O O Hf O Hf Hf Hf O Hf O Hf O Hf O O O O O O Hf Hf Hf O Hf O O O Hf Hf Hf O O O O Hf Hf O Tl Tl O O Ge O O O O Tl O O O Ge O Tl Ge Ge", "tags": "111001101011111101001001001001000101011101111011100000110100111010100101112111121122211222112212121121212222222112221212121211122212112121121112111111111111111111", "positions_angstrom": [[1.472, 4.572, 11.206], [9.244, 7.314, 11.054], [3.067, 6.939, 13.283], [1.158, 9.436, 7.22], [10.282, 9.322, 8.026], [6.842, 5.577, 13.493], [10.498, 0.408, 14.08], [3.871, 9.848, 6.534], [3.852, 7.501, 11.959], [7.702, 5.45, 6.486], [3.874, 0.179, 9.446], [4.243, 6.408, 10.832], [0.989, 6.868, 9.998], [7.728, 7.44, 11.55], [5.072, 8.441, 12.433], [9.672, 4.03, 12.318], [6.388, 6.367, 6.286], [2.405, 0.05, 12.908], [8.786, 3.986, 8.879], [4.925, 8.612, 6.364], [10.243, 4.603, 9.204], [4.45, 1.598, 8.856], [5.206, 7.167, 7.047], [10.387, 9.288, 9.592], [5.641, 7.363, 8.612], [8.546, 9.056, 5.446], [4.203, 6.465, 14.382], [4.771, 2.083, 7.342], [7.656, 3.997, 5.751], [1.104, 5.264, 9.77], [1.164, 9.407, 5.608], [3.706, 4.853, 7.942], [9.131, 0.048, 5.849], [4.977, 4.888, 9.021], [3.899, 6.18, 7.007], [8.137, 3.41, 10.234], [9.299, 10.493, 7.479], [8.238, 3.463, 11.859], [5.979, 0.26, 12.924], [5.314, 6.04, 13.278], [9.624, 7.906, 7.566], [2.09, 9.79, 11.535], [2.973, 8.524, 11.099], [0.768, 3.856, 12.516], [5.089, 10.198, 10.426], [0.422, 7.996, 5.2], [2.168, 1.817, 14.8], [6.839, 6.435, 10.62], [5.473, 6.263, 9.787], [3.931, 3.467, 7.11], [6.352, 2.299, 7.21], [4.395, 0.877, 6.299], [0.125, 0.099, 5.142], [2.744, 9.601, 5.349], [7.722, 6.895, 13.09], [1.327, 1.097, 13.601], [9.46, 7.758, 5.93], [0.689, 8.984, 11.816], [7.792, 2.586, 6.556], [8.871, 6.288, 5.71], [7.103, 4.482, 12.339], [7.875, 2.065, 12.578], [7.288, 8.992, 11.36], [8.246, 1.367, 5.567], [5.866, 9.673, 11.765], [8.867, 2.793, 7.768], [1.155, 2.281, 12.455], [2.251, 5.004, 8.641], [7.91, 5.144, 8.091], [0.082, 8.058, 10.629], [3.472, 9.816, 8.122], [2.492, 0.334, 10.317], [1.953, 2.673, 18.622], [4.598, 7.652, 15.35], [1.583, 9.771, 23.828], [5.669, 6.257, 19.491], [0.513, 5.804, 19.238], [8.935, 8.44, 18.133], [5.822, 3.958, 17.673], [6.825, 6.272, 23.83], [3.309, 9.812, 20.139], [5.88, 9.573, 19.769], [1.897, 8.02, 22.011], [9.64, 9.776, 23.778], [9.637, 6.28, 23.785], [3.703, 2.765, 16.305], [3.02, 4.56, 18.421], [5.678, 1.023, 23.399], [4.427, 4.53, 21.818], [8.269, 6.276, 22.309], [5.821, 2.825, 19.977], [4.685, 7.958, 19.737], [4.427, 1.023, 21.813], [7.153, 4.525, 22.015], [5.507, 3.583, 15.697], [7.152, 1.024, 22.014], [3.102, 6.534, 19.939], [4.383, 6.283, 23.776], [8.681, 6.291, 20.19], [1.917, 6.004, 16.618], [5.681, 4.524, 23.402], [4.726, 0.976, 19.695], [7.151, 8.025, 22.017], [4.707, 4.499, 19.58], [1.9, 1.023, 22.011], [9.68, 1.024, 21.824], [9.639, 2.774, 23.78], [6.826, 9.775, 23.831], [1.898, 4.527, 22.005], [3.015, 9.772, 22.295], [4.384, 9.775, 23.768], [9.927, 0.954, 19.757], [2.022, 9.769, 18.493], [0.435, 1.022, 23.406], [9.679, 4.527, 21.826], [5.677, 8.024, 23.403], [0.872, 0.969, 18.341], [0.435, 4.523, 23.406], [8.497, 9.892, 20.224], [0.433, 8.021, 23.409], [0.513, 9.678, 19.956], [1.582, 6.269, 23.829], [8.63, 1.038, 18.149], [1.582, 2.776, 23.822], [6.819, 2.008, 15.364], [4.022, 5.069, 15.186], [7.265, 2.657, 18.538], [3.018, 6.274, 22.297], [8.267, 9.774, 22.307], [4.385, 2.775, 23.767], [9.589, 4.494, 19.712], [6.826, 2.774, 23.826], [6.487, 8.903, 16.931], [3.341, 2.672, 20.165], [8.27, 2.774, 22.305], [10.026, 7.876, 19.634], [3.016, 2.776, 22.293], [6.102, 0.996, 18.196], [8.451, 2.687, 20.218], [9.68, 8.021, 21.825], [0.466, 2.913, 19.889], [2.157, 4.235, 15.705], [7.452, 9.855, 18.448], [4.427, 8.023, 21.815], [4.071, 3.246, 11.505], [7.583, 6.36, 17.187], [5.147, 2.876, 13.672], [8.601, 4.087, 18.051], [6.488, 1.753, 13.646], [1.258, 4.46, 13.921], [3.362, 1.042, 18.111], [1.018, 3.379, 17.01], [6.92, 4.94, 14.956], [9.542, 2.144, 15.76], [2.055, 10.102, 16.425], [4.563, 10.542, 15.634], [1.305, 7.893, 18.387], [2.028, 6.193, 18.389], [3.908, 8.578, 17.891], [0.326, 8.682, 15.107], [4.841, 8.999, 16.431], [3.146, 0.99, 16.122]]}, "run_times": ["melt and quench of 2 cells with the learned potential PET-MAD, 64 runs (162 atoms): 2,270 to 5,699 s each on 4 vCPUs (AMD EPYC, Intel Xeon).", "r²SCAN relaxation, 128 runs (162 atoms): 89 to 699 s each on 16 vCPUs (AMD EPYC, Intel Xeon).", "HSE06 single point, 4 runs (162 atoms): 408 to 1,136 s each on 16 vCPUs (AMD EPYC, Intel Xeon)."]}